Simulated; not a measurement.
{"step": "CH3CH* → CH3* + CH*", "face": "Mo(321)", "about": "Part of a network of reactions for the thermal atomic layer deposition of Mo on itself. The slab was cut from the crystal at rev-vdW-DF2's lattice (a = 3.149 Å), and is 8.2 Å thick, with its lowest 45% of atoms held. It has narrow (110) terraces, between close-packed steps. In rev-vdW-DF2's tests of this slab with Cl, CO and an adatom, a finer k-mesh than the energies' moved an energy of adsorption by up to 0.02 eV (0.9%), a wider cell (where the site was the same) by 0.010 eV (0.5%), and more held layers by 0.007 eV (0.4%), where the percentages are of those energies' mean size.", "method": "Plane-wave PAW DFT in our DFT code. rev-vdW-DF2 made the structures and vibrations, from starts that learned potentials proposed, and r²SCAN+rVV10, optB88-vdW and RPBE are single points on those structures. optB88-vdW is close kin to rev-vdW-DF2, so their agreement shows little, and RPBE has no dispersion, so it binds large fragments too weakly. A star marks what is adsorbed. Each fragment is alone in its cell on a clean face, where a film that grows is crowded and rough. Energies are electronic, with no zero-point energy unless they say so. The slab is Mo66, with its lowest 30 atoms held, in a cell of 1.11 nm² by 25 Å, with a dipole correction. Its k-mesh is 2×2 shifted for structures and 3×3 for energies, which are extrapolated from a Gaussian smearing of 0.2 eV. Each energy had a search for lower electronic states. rev-vdW-DF2's also tested for a magnet, and the other methods have spin only where it found one. Wavenumbers are with the slab held still, so by the reduced mass the stretch of a bond to one of its atoms is too low, by up to about half where that atom is much the lighter. Reactants and products are each at their lowest found, and apart, from runs that aren't among those timed here. Atoms count as bonded within 1.22 times the sum of their covalent radii plus 0.1 Å, and hollows of different stacking aren't told apart.", "search": "The learned potential PET-MAD began 18 scans and 40 guesses with the bonds half made, and refined the lowest, which it also tried at 24 other places. Another learned potential climbed from 32 copies of the lowest tops. DFT tried 3 of the lowest paths, and a lower one may exist. Moves between sites and conformers are taken to be faster than the step. One calculator jumped between all these structures, which is the likely cause of any warning on its trajectory's energy.", "known_errors": ["Against 15 barriers of small molecules on Ru, Rh, Ir and NiAl, derived from measurements (three are those of functionals that match molecular beams, one of them RPBE), the mean absolute error was 0.41 eV (46% of the mean size) in rev-vdW-DF2, 0.50 (55%) in r²SCAN+rVV10, 0.35 (39%) in optB88-vdW and 0.16 (18%) in RPBE. On average rev-vdW-DF2 put the 7 from the gas 0.56 eV (77%) too low, the 5 splittings on the surface 0.29 eV (31%) too low and the 3 recombinations 0.28 eV (22%) too high. In rev-vdW-DF2, 29 differences between them of over 0.2 eV (0.87 on average) were 58% off, and 86% had the right sign. So rev-vdW-DF2 missed our pass mark (0.2 eV and 25%, with differences under 50% off and 85% right in sign). RPBE met it. Trends between faces are barely tested. No measured case had a halogen, a precursor or a large ligand, or was on Mo or a silicide.", "A random 162 steps were searched again on PET-MAD alone, about three times as hard and from another seed. In rev-vdW-DF2 its top was over 0.1 eV lower (about 14% of a typical barrier) in 24, and that much higher in 11. Only 10 of the lower ones were converged saddles that lead to the products, and those were at most 0.5 eV lower.", "As a test of the program alone, VASP made r²SCAN+rVV10 single points on the same structures for 1099 steps of smaller fragments without spin. Its barriers differed from our DFT code's by a mean 0.004 eV (0.6% of their mean size), and by at most 0.03."], "outcome": "The top is a saddle that was converged on DFT's forces, with a negative curvature along its mode. DFT relaxations from its two sides gave the structures before and after it. Those could stop at 0.05 eV/Å, so either may be a shelf and no true minimum.", "top_above_the_reactants_eV": {"rev-vdW-DF2": 0.81, "r²SCAN+rVV10": 0.82, "optB88-vdW": 0.82, "RPBE": 0.82, "range": "0.01 eV, 1% of their mean size (0.01 eV without RPBE)"}, "reaction_energy_eV": {"rev-vdW-DF2": -0.85, "r²SCAN+rVV10": -0.92, "optB88-vdW": -0.85, "RPBE": -0.83, "range": "0.09 eV, 10% of their mean size (0.07 eV without RPBE)", "signs": "agree"}, "rates": {"about": "By transition-state theory, at kT/h over the highest in free energy of the top and the two sides, with no tunnelling, diffusion or count of equivalent paths. Where two fragments meet, a constant is per site, and is to be multiplied by both coverages. The adsorbate's atoms vibrate harmonically on a rigid slab, with imaginary modes and those under 50 cm⁻¹ raised to that, which understates the entropy of what is loosely bound.", "°C": [200, 300, 400], "forward": {"rev-vdW-DF2_zero_point_change_to_the_top_eV": -0.07, "rev-vdW-DF2_prefactor_over_the_top_at_300_°C_per_s": "6.5e+12", "log10_rate_constant_per_s": {"rev-vdW-DF2": [4.9, 6.4, 7.4], "r²SCAN+rVV10": [4.8, 6.2, 7.3], "optB88-vdW": [4.8, 6.3, 7.3], "RPBE": [4.8, 6.2, 7.3], "range": [0.1, 0.2, 0.1], "range_without_RPBE": [0.1, 0.2, 0.1]}}, "backward": {"rev-vdW-DF2_zero_point_change_to_the_top_eV": 0.04, "rev-vdW-DF2_prefactor_over_the_top_at_300_°C_per_s": "2.1e+12", "log10_rate_constant_per_s": {"rev-vdW-DF2": [-5.6, -2.5, -0.4], "r²SCAN+rVV10": [-6.6, -3.4, -1.0], "optB88-vdW": [-5.8, -2.7, -0.5], "RPBE": [-5.7, -2.6, -0.4], "range": [1.0, 0.9, 0.6], "range_without_RPBE": [1.0, 0.9, 0.6]}}}, "in_rev-vdW-DF2": {"apart": {"CH3CH*": "C to 3 Mo; H to 1 Mo (×2); C to 1 Mo", "CH3*": "C to 2 Mo", "CH*": "C to 4 Mo"}, "along_the_path": {"before": {"eV_against_the_top_on_the_structures_mesh": -0.73, "parting_C1–C3_Å": 1.51, "bonded": "C to 3 Mo; C to 2 Mo; H to 1 Mo (×2)"}, "top": {"eV_against_the_top_on_the_structures_mesh": 0.0, "parting_C1–C3_Å": 1.98, "bonded": "C to 3 Mo; C to 2 Mo; H to 1 Mo"}, "after": {"eV_against_the_top_on_the_structures_mesh": -1.16, "parting_C1–C3_Å": 3.0, "bonded": "C to 3 Mo; C to 2 Mo"}}, "at_the_top": {"bonds_to_the_slab_Å": {"C1–Mo(s)": [2.09, 2.12, 2.4], "C3–Mo(s)": [2.28, 2.47], "H6–Mo(s)": [2.13]}, "own_bonds_Å": {"C1–H2": 1.1, "C3–H4": 1.12, "C3–H5": 1.09, "C3–H6": 1.14}, "bader_charge_e": -0.94, "bader_charges_e": {"C1": -0.78, "H2": 0.06, "C3": -0.3, "H4": 0.01, "H5": 0.06, "H6": 0.01}, "work_function_eV": {"clean": 4.45, "with_it": 4.08}, "d_band_centre_of_the_bonded_atoms_when_clean_eV": -0.17, "largest_move_of_a_slab_atom_Å": 0.12, "wavenumbers_cm-1": "518i 155 207 309 349 399 497 592 711 787 942 1255 1273 1365 2539 2707 2996 3037", "structure_Å": "C1 0.00 0.00 1.03; H2 -0.38 -0.46 1.95; C3 0.92 1.50 1.94; H4 2.02 1.26 1.99; H5 0.48 1.25 2.90; H6 0.92 2.64 1.83; Mo(s) -1.21 -0.19 -0.69; Mo(s) 1.83 0.21 0.04; Mo(s) -0.24 2.20 0.10"}}, "run_times": ["a search for a fragment's poses with the learned potential PET-MAD (72 atoms): 114 s on 16 vCPUs (AMD EPYC).", "a search for a step's saddles with the learned potential PET-MAD (72 atoms): 636 s on 16 vCPUs (Intel Xeon).", "rev-vdW-DF2 search for a saddle and its ends in our DFT code, with the learned potential PET-MAD choosing the steps (72 atoms): 562 s on 16 vCPUs (AMD EPYC).", "rev-vdW-DF2 relaxation of a slab in our DFT code (66 atoms): 29 s on 16 vCPUs (AMD EPYC).", "rev-vdW-DF2 single point on a slab in our DFT code, with a search for lower electronic states, 3 runs (66 to 72 atoms): 16 to 327 s each on 16 vCPUs (AMD EPYC).", "r²SCAN+rVV10 single point on a slab in our DFT code, with a search for lower electronic states, 2 runs (66 to 72 atoms): 117 to 309 s each on 16 vCPUs (AMD EPYC, Intel Xeon).", "optB88-vdW single point on a slab in our DFT code, with a search for lower electronic states, 2 runs (66 to 72 atoms): 36 to 66 s each on 16 vCPUs (AMD EPYC).", "RPBE single point on a slab in our DFT code, with a search for lower electronic states, 2 runs (66 to 72 atoms): 34 to 104 s each on 16 vCPUs (AMD EPYC, Intel Xeon).", "searches for saddles and their ends with a learned potential, and not DFT (72 atoms): 36 s on one shared H100.", "rev-vdW-DF2 force constants of an adsorbate by finite differences in our DFT code (72 atoms): 1,116 s on 16 vCPUs (Intel Xeon)."]}